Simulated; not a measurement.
{"formula": "MgNiRuSi", "space_group": "F-43m", "property": "plasma frequency and Fermi velocity", "method": {"name": "r²SCAN", "program": "The DFT code and BoltzTraP2 26.3.1", "known_error": "In our tests on 28 metals, its plasma frequencies missed the measured ones by 13% in the median and were mostly too high, most of all in the magnets Fe and FeSn, at 1.7 and 2.6 times the measured."}, "notes": ["BoltzTraP2 interpolated the bands from 145 irreducible k-points. The sums over the Fermi surface are at 300 K, without spin–orbit coupling. The plasma frequency is Drude's, unscreened. All electrons are taken to have one mean free path λ, which isn't calculated. Correlations that make electrons heavier are left out."], "values": {"plasma_frequency_eV": 4.76, "rms_fermi_velocity_1e5_m_per_s": 5.07, "resistivity_times_mean_free_path_1e-16_ohm_m2": 13.3}, "structure": {"cell": {"a": 5.837}, "sites": [["Mg", "4a", 0, 0, 0], ["Ni", "4c", 0.25, 0.25, 0.25], ["Ru", "4d", 0.75, 0.75, 0.75], ["Si", "4b", 0.5, 0.5, 0.5]], "relaxed_in": "r²SCAN", "starting_structure": "a calculated one from the Open Quantum Materials Database"}, "ground_state": {"method": "r²SCAN", "program": "dft", "energy_above_hull_meV_per_atom": 95, "magnetic_order": "none"}, "notes_on_the_results": {"notes": ["On their own k-mesh, these sums have 0.42 states per eV and atom at the Fermi level."]}, "run_times": {"this_property": ["r²SCAN single point with band energies, 3 runs (4 atoms, 1,024 k-points): from 9 s (bands at 56 k-points) to 23 s (bands at 320 k-points) on 4 vCPUs (Intel Xeon), summing to 43 s.", "BoltzTraP2, band interpolation and Boltzmann transport, 2 runs (4 atoms, 5 bands): 12 s (145 irreducible k-points) and 14 s (56 irreducible k-points) on 4 vCPUs (AMD EPYC).", "Together these used 4.6 vCPU-minutes."]}}